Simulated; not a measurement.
{"step": "CHC* → C2* + H*", "face": "Al₃Sc(111)", "about": "Part of a network of reactions for the thermal atomic layer deposition of Al3Sc on itself. The slab was cut from the crystal at rev-vdW-DF2's lattice (a = 4.094 Å), and is 7.3 Å thick, with its lowest 50% of atoms held and Al and Sc outermost. In rev-vdW-DF2 it had the lowest surface energy of 9 endings of 5 low-index faces that aren't polar, each in its smallest cell, at chemical potentials midway between those of the film's equilibria with its two neighbouring solids. In rev-vdW-DF2's tests of this slab with Cl, CO and an adatom, a finer k-mesh than the energies' moved an energy of adsorption by up to 0.03 eV (2.3%), a wider cell (where the site was the same) by 0.04 eV (2.8%), and more held layers by 0.11 eV (7.6%), where the percentages are of those energies' mean size.", "method": "Plane-wave PAW DFT in our DFT code. rev-vdW-DF2 made the structures and vibrations, from starts that learned potentials proposed, and r²SCAN+rVV10, optB88-vdW and RPBE are single points on those structures. optB88-vdW is close kin to rev-vdW-DF2, so their agreement shows little, and RPBE has no dispersion, so it binds large fragments too weakly. A star marks what is adsorbed. Each fragment is alone in its cell on a clean face, where a film that grows is crowded and rough. Energies are electronic, with no zero-point energy unless they say so. The slab is Al48Sc16, with its lowest 32 atoms held, in a cell of 1.16 nm² by 22.5 Å, with a dipole correction. Its k-mesh is 2×2 shifted for structures and 3×3 shifted for energies, which are extrapolated from a Gaussian smearing of 0.2 eV. Each energy had a search for lower electronic states. rev-vdW-DF2's also tested for a magnet, and the other methods have spin only where it found one. Wavenumbers are with the slab held still, so by the reduced mass the stretch of a bond to one of its atoms is too low, by up to about half where that atom is much the lighter. Reactants and products are each at their lowest found, and apart, from runs that aren't among those timed here. Atoms count as bonded within 1.22 times the sum of their covalent radii plus 0.1 Å, and hollows of different stacking aren't told apart.", "search": "The learned potential PET-MAD began 18 scans and 40 guesses with the bonds half made, and refined the lowest, which it also tried at 24 other places. Another learned potential climbed from 32 copies of the lowest tops. DFT tried 3 of the lowest paths, and a lower one may exist. Moves between sites and conformers are taken to be faster than the step. One calculator jumped between all these structures, which is the likely cause of any warning on its trajectory's energy.", "known_errors": ["Against 15 barriers of small molecules on Ru, Rh, Ir and NiAl, derived from measurements (three are those of functionals that match molecular beams, one of them RPBE), the mean absolute error was 0.41 eV (46% of the mean size) in rev-vdW-DF2, 0.50 (55%) in r²SCAN+rVV10, 0.35 (39%) in optB88-vdW and 0.16 (18%) in RPBE. On average rev-vdW-DF2 put the 7 from the gas 0.56 eV (77%) too low, the 5 splittings on the surface 0.29 eV (31%) too low and the 3 recombinations 0.28 eV (22%) too high. In rev-vdW-DF2, 29 differences between them of over 0.2 eV (0.87 on average) were 58% off, and 86% had the right sign. So rev-vdW-DF2 missed our pass mark (0.2 eV and 25%, with differences under 50% off and 85% right in sign). RPBE met it. Trends between faces are barely tested. No measured case had a halogen, a precursor or a large ligand, or was on Mo or a silicide.", "A random 162 steps were searched again on PET-MAD alone, about three times as hard and from another seed. In rev-vdW-DF2 its top was over 0.1 eV lower (about 14% of a typical barrier) in 24, and that much higher in 11. Only 10 of the lower ones were converged saddles that lead to the products, and those were at most 0.5 eV lower.", "As a test of the program alone, VASP made r²SCAN+rVV10 single points on the same structures for 1099 steps of smaller fragments without spin. Its barriers differed from our DFT code's by a mean 0.004 eV (0.6% of their mean size), and by at most 0.03."], "outcome": "The top is a saddle that was converged on DFT's forces, with a negative curvature along its mode. DFT relaxations from its two sides gave the structures before and after it. Those could stop at 0.05 eV/Å, so either may be a shelf and no true minimum.", "top_above_the_reactants_eV": {"rev-vdW-DF2": 0.88, "r²SCAN+rVV10": 1.01, "optB88-vdW": 0.89, "RPBE": 0.99, "range": "0.13 eV, 14% of their mean size (0.13 eV without RPBE)"}, "reaction_energy_eV": {"rev-vdW-DF2": -0.21, "r²SCAN+rVV10": -0.19, "optB88-vdW": -0.26, "RPBE": -0.07, "range": "0.19 eV, 104% of their mean size (0.07 eV without RPBE)", "signs": "agree"}, "rates": {"about": "By transition-state theory, at kT/h over the highest in free energy of the top and the two sides, with no tunnelling, diffusion or count of equivalent paths. Where two fragments meet, a constant is per site, and is to be multiplied by both coverages. The adsorbate's atoms vibrate harmonically on a rigid slab, with imaginary modes and those under 50 cm⁻¹ raised to that, which understates the entropy of what is loosely bound.", "°C": [200, 300, 400], "forward": {"rev-vdW-DF2_zero_point_change_to_the_top_eV": -0.13, "rev-vdW-DF2_prefactor_over_the_top_at_300_°C_per_s": "1.0e+13", "log10_rate_constant_per_s": {"rev-vdW-DF2": [5.0, 6.4, 7.5], "r²SCAN+rVV10": [3.7, 5.4, 6.5], "optB88-vdW": [4.9, 6.4, 7.4], "RPBE": [3.9, 5.5, 6.7], "range": [1.3, 1.0, 1.0], "range_without_RPBE": [1.3, 1.0, 1.0]}}, "backward": {"rev-vdW-DF2_zero_point_change_to_the_top_eV": -0.03, "rev-vdW-DF2_prefactor_over_the_top_at_300_°C_per_s": "9.5e+12", "log10_rate_constant_per_s": {"rev-vdW-DF2": [1.6, 3.6, 5.1], "r²SCAN+rVV10": [0.6, 2.8, 4.3], "optB88-vdW": [1.1, 3.2, 4.7], "RPBE": [1.9, 3.9, 5.3], "range": [1.3, 1.1, 1.0], "range_without_RPBE": [1.0, 0.8, 0.8]}}}, "in_rev-vdW-DF2": {"apart": {"CHC*": "C to 3 Al and 1 Sc; C to 2 Al and 1 Sc", "C2*": "C to 2 Al and 2 Sc (×2)", "H*": "H to 2 Al and 1 Sc"}, "along_the_path": {"before": {"eV_against_the_top_on_the_structures_mesh": -0.79, "parting_C2–H3_Å": 1.11, "bonded": "C to 2 Al and 1 Sc (×2)"}, "top": {"eV_against_the_top_on_the_structures_mesh": 0.0, "parting_C2–H3_Å": 1.58, "bonded": "C to 2 Al and 2 Sc (×2); H to 1 Al and 1 Sc"}, "after": {"eV_against_the_top_on_the_structures_mesh": -0.91, "parting_C2–H3_Å": 3.58, "bonded": "C to 2 Al and 2 Sc (×2); H to 2 Al and 1 Sc"}}, "at_the_top": {"bonds_to_the_slab_Å": {"C1–Al(s)": [2.02, 2.05], "C1–Sc(s)": [2.22, 2.71], "C2–Al(s)": [2.05, 2.14], "C2–Sc(s)": [2.24, 2.75], "H3–Sc(s)": [1.95], "H3–Al(s)": [1.95]}, "own_bonds_Å": {"C1–C2": 1.38}, "bader_charge_e": -3.04, "bader_charges_e": {"C1": -1.45, "C2": -1.21, "H3": -0.38}, "work_function_eV": {"clean": 4.43, "with_it": 4.37}, "d_band_centre_of_the_bonded_atoms_when_clean_eV": 1.94, "largest_move_of_a_slab_atom_Å": 0.99, "wavenumbers_cm-1": "1075i 235 348 424 489 619 815 1237 1335", "structure_Å": "C1 0.00 0.00 0.29; C2 -0.70 1.19 0.36; H3 0.26 2.31 0.92; Sc(s) -0.94 0.27 -2.23; Sc(s) 1.73 -1.32 -0.16; Al(s) -1.16 -1.65 0.10; Al(s) 1.24 1.42 -0.51; Sc(s) -0.97 3.34 -0.17; Al(s) -2.73 1.04 0.12"}}, "doubts": ["Some of these results are doubtful; see the notes after them."], "notes_on_the_results": {"doubts": ["C2* moves an atom of the slab by 0.87 Å, so it doesn't simply lie on the face as that was cut.", "The top moves an atom of the slab by 0.99 Å, so it doesn't simply lie on the face as that was cut."]}, "run_times": ["a search for a fragment's poses with the learned potential PET-MAD (67 atoms): 153 s on 16 vCPUs (AMD EPYC).", "a search for a step's saddles with the learned potential PET-MAD (67 atoms): 459 s on 16 vCPUs (AMD EPYC).", "rev-vdW-DF2 search for a saddle and its ends in our DFT code, with the learned potential PET-MAD choosing the steps, 2 runs (67 atoms): 471 to 491 s each on 16 vCPUs (AMD EPYC).", "rev-vdW-DF2 relaxation of a slab in our DFT code (64 atoms): 17 s on 16 vCPUs (AMD EPYC).", "rev-vdW-DF2 single point on a slab in our DFT code, with a search for lower electronic states, 3 runs (64 to 67 atoms): 12 to 157 s each on 16 vCPUs (AMD EPYC, Intel Xeon).", "r²SCAN+rVV10 single point on a slab in our DFT code, with a search for lower electronic states, 2 runs (64 to 67 atoms): 69 to 96 s each on 16 vCPUs (AMD EPYC).", "optB88-vdW single point on a slab in our DFT code, with a search for lower electronic states, 2 runs (64 to 67 atoms): 29 to 32 s each on 16 vCPUs (AMD EPYC).", "RPBE single point on a slab in our DFT code, with a search for lower electronic states, 2 runs (64 to 67 atoms): 25 to 28 s each on 16 vCPUs (AMD EPYC).", "searches for saddles and their ends with a learned potential, and not DFT (67 atoms): 15 s on one shared H100.", "rev-vdW-DF2 force constants of an adsorbate by finite differences in our DFT code (67 atoms): 172 s on 16 vCPUs (AMD EPYC)."]}